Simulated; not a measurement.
{"formula": "TmAl", "space_group": "Pbcm", "property": "orbital make-up of the electronic states", "method": {"name": "r²SCAN, with Löwdin's projections of the states", "program": "our DFT code", "known_error": "In our tests on 61 crystals, our DFT code and VASP agreed within 0.05 eV on a centre and 1 point on a share nine times in ten, but another choice of orbitals often changes a share by 10 to 60% of itself, and typically moves a centre by 0.1 eV, or by 0.3 for an early metal's d and 0.7 for a metal's p."}, "notes": ["Our DFT code projects the states on free atoms' orbitals, made orthogonal by Löwdin's method, and our own script averages over energy, so counts and shares are approximate.", "A shell's centre is the mean energy of the middle 80% of its filled states, over all its element's atoms, and its marks are the means around their 10% and 90% points. Its count includes its share of the bonds, so a formally empty shell has one too.", "Energies are from the Fermi level, and states are counted down to −17 eV. A shell may have gaps between its marks, so its centre is a mean and needn't be a level. Weight in a distant band can pull a mark far out, and the centre too.", "Densities of states are of both spins, and are converged to about 5%, except beside narrow peaks and in dips. Those at the Fermi level are averaged over about 0.1 eV, so beside a steep edge they take in its tail.", "The rest of the states lies in shells that aren't named, such as most elements' outer s, or in no orbital, as between the atoms. Most metals' empty p shells aren't projected on, so their neighbours' counts and shares take in part of that weight.", "The d shell of Tm is wide enough to take in part of the neighbours' states, so its weight in the filled states and at the Fermi level can be too high.", "The remaining notes are on the crystal's structure and ground state.", "Tm is calculated as trivalent, with its 4f electrons held in the core, so their moment and levels are left out. Its PAW file is pslibrary's, regenerated with an added f projector that was set by agreement with VASP."], "caution": "The crystal's structure or ground state is in some doubt; see the notes after the results.", "values": {"filled_shells": {"Tm 5d": {"electrons_per_atom": 2.1, "centre_eV": -1.76, "lower_mark_eV": -4.9, "upper_mark_eV": -0.3}, "Al 3p": {"electrons_per_atom": 2.3, "centre_eV": -2.49, "lower_mark_eV": -5.9, "upper_mark_eV": -0.6}}, "states_at_the_fermi_level_per_eV_per_atom": 0.63, "mean_states_per_eV_per_atom_in_ranges_from_the_fermi_level": {"−1.5 to 0 eV": 0.67, "−0.3 to 0 eV": 0.65, "0 to 0.3 eV": 0.59, "0 to 1.5 eV": 0.68}, "shares_at_the_fermi_level_percent": {"Tm 5d": 70, "Al 3p": 20, "the rest": 10}, "states_at_the_fermi_level_per_eV_per_atom_of_its_element": {"Tm 5d": 0.89, "Al 3p": 0.26}}, "structure": {"cell": {"a": 5.755, "b": 11.231, "c": 5.533}, "sites": [["Tm", "4d", 0.1011, 0.168, 0.25], ["Tm", "4d", 0.339, 0.4836, 0.25], ["Al", "4c", 0.5678, 0.25, 0], ["Al", "4d", 0.1596, 0.9025, 0.25]], "relaxed_in": "r²SCAN", "starting_structure": "a calculated one from the Materials Project"}, "ground_state": {"method": "r²SCAN", "program": "our DFT code", "energy_above_hull_meV_per_atom": 0, "magnetic_order_without_4f_moments": "none"}, "notes_on_the_results": {"notes": ["Within 1.5 eV of the Fermi level the density of states, per eV and atom and averaged over about 0.1 eV, is highest (0.94) at +0.70 eV. Within 1.5 eV of the Fermi level it is lowest (0.45) at −0.50 eV.", "The remaining notes are on the crystal's structure and ground state.", "Learned potentials relaxed some other structures of this formula and put them higher, and DFT didn't calculate them, so one may still be lower."]}, "run_times": {"this_property": ["Our DFT code, r²SCAN single point with density of states (16 atoms, 168 k-points, 864-point k-mesh for the density of states): 44 s on 16 vCPUs (AMD EPYC)."]}}